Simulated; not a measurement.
{"formula": "La2WO4(TeO3)2", "space_group": "C2/c", "property": "relaxed structure and formation energy", "method": {"name": "r²SCAN", "program": "our DFT code", "known_error": "On oxides and halides in our tests, it missed measured formation enthalpies by 0.07 eV per atom and volumes by 1% on average. Its competing phases and elements may have used any of our builds. Put on one zero, their energies agreed within 0.13 meV per atom in nine of ten, but about one magnetic run in fifty ended in another state."}, "notes": ["A learned potential took the relaxation's first steps, and DFT finished it. No distortion of lower symmetry was looked for, except any that an order of spins or orbitals brings, so the crystal may be unstable against one.", "The values with spin–orbit coupling rest on a further run, with no atom moved. All the others leave it out. In our tests on six compounds, our DFT code and VASP differed by 0.01 eV per atom on average in the coupling's effect on the formation energy.", "The hull is built from a list of measured and predicted phases of these elements, in the same method. Most of those were relaxed by a learned potential and then loosely by DFT, which in a few left the potential's cell as it was.", "In our tests the cohesive energies of 22 transition metals missed by 0.4 eV per atom on average, and a compound carries its elements' errors in proportion.", "A label such as O1 counts that element's sites, in the structure's order.", "Our list of phases has no other structure of this formula, so none was compared.", "In a wide-gap oxide of Ti, V, Nb, Ta, Mo or W, the gap in r²SCAN is typically 0 to 15% below the measured edge of absorption, by our tests."], "structure": {"cell": {"a": 12.968, "b": 5.578, "c": 12.238, "beta": 90.01}, "sites": [["La", "8f", 0.0969, 0.2417, 0.4434], ["W", "4e", 0, 0.7093, 0.25], ["Te", "8f", 0.1922, 0.2522, 0.1436], ["O", "8f", 0.0091, 0.3975, 0.6072], ["O", "8f", 0.0831, 0.1236, 0.0608], ["O", "8f", 0.1037, 0.0848, 0.7732], ["O", "8f", 0.1224, 0.4112, 0.2583], ["O", "8f", 0.2228, 0.4761, 0.5548]], "relaxed_in": "r²SCAN", "before_relaxation": {"source": "a guess, made by putting other elements into another crystal's structure, and relaxing or resizing it with learned potentials", "space_group": "C2/c", "cell": {"a": 12.943, "b": 5.566, "c": 12.207, "beta": 90.18}, "sites": [["La", "8f", 0.0968, 0.2402, 0.444], ["W", "4e", 0, 0.7111, 0.25], ["Te", "8f", 0.1934, 0.2516, 0.1451], ["O", "8f", 0.009, 0.3968, 0.6074], ["O", "8f", 0.0829, 0.1233, 0.0615], ["O", "8f", 0.104, 0.084, 0.7736], ["O", "8f", 0.1229, 0.412, 0.2599], ["O", "8f", 0.2234, 0.4748, 0.5551]]}}, "values": {"formation_energy_eV_per_atom": -2.443, "energy_above_hull_meV_per_atom": 0, "cohesive_energy_eV_per_atom": 5.69, "band_gap_eV": 3.9, "gap_is_direct": false, "least_direct_gap_eV": 3.94, "density_g_per_cm3": 6.58, "volume_Å3_per_atom": 14.75, "magnetic_order": "none", "formation_energy_with_spin_orbit_eV_per_atom": -2.432, "band_gap_with_spin_orbit_eV": 3.86, "least_direct_gap_with_spin_orbit_eV": 3.9, "dimensions_of_bonding": 3, "is_polar": false, "nearest_neighbours_Å": {"W–O": 1.79, "Te–O": 1.88, "La–O": 2.43}, "neighbours": {"La": "8 O at 2.43 to 2.77 Å", "W": "6 O (2 at 1.79, 2 at 1.85 and 2 at 2.30 Å) [WO₆ octahedron, uneven bonds, angles 76 to 108°]", "Te": "3 O (1 at 1.88, 1 at 1.89 and 1 at 1.91 Å) [TeO₃ trigonal pyramid]", "O1": "1 W at 1.85 Å and 2 La at 2.46 and 2.51 Å", "O2 and O5": "1 Te at 1.88 to 1.91 Å and 2 La at 2.43 to 2.63 Å", "O3": "1 W at 1.79 Å and 1 La at 2.77 Å", "O4": "1 Te at 1.89 Å, 1 W at 2.30 Å and 1 La at 2.48 Å"}, "shortest_distances_of_other_pairs_Å": {"La–W": 3.74, "La–La": 3.94}, "lowest_mixture_of_other_formulas": [{"formula": "La2Te4O11", "space_group": "C2/c", "share_of_atoms": 0.567, "formation_energy_eV_per_atom": -1.98, "structure_is_from": "the Materials Project"}, {"formula": "La2W2O9", "space_group": "P2_1/c", "share_of_atoms": 0.433, "formation_energy_eV_per_atom": -3.036, "structure_is_by_analogy": true}], "energy_above_that_mixture_meV_per_atom": -6}, "notes_on_the_results": {"notes": ["Through its 8 O, La shares edges with 3 La and 1 W, and corners with 2 W and 5 Te. Through its 6 O, W shares edges with 2 La, and corners with 4 La and 2 Te. Through its 3 O, Te shares corners with 5 La and 1 W.", "The formation energy is relative to double hcp La, bcc W, trigonal Te and O₂ molecules.", "The La₂W₂O₉ in the mixture lies 4 meV per atom below a measured form, which is in space group P-1 (COD 1507758).", "The relaxed crystal is itself among the listed phases, one built by analogy with a form of Bi₂WTe₂O₁₀.", "No moments survive from a start with parallel spins.", "The band gap is indirect, from a point near k = (0.67, 0, −0.49) to the zone-boundary point k = (0.5, 0.5, −0.5). The least direct gap lies at the zone-boundary point k = (0.5, 0.5, −0.5). Here k is in the reciprocal axes of the conventional cell."]}, "run_times": {"relaxation_and_ground_state": ["The learned potential PET-MAD, first guess at the structure, which DFT may not use (30 atoms): 12 s on 4 vCPUs (AMD EPYC).", "Our DFT code, r²SCAN single point, 2 runs (30 atoms): 19 s (24 k-points, spin-polarised) and 21 s (108 k-points) on 16 vCPUs (Intel Xeon).", "Our DFT code, r²SCAN single point (30 atoms, 16 k-points): 21 s on 4 vCPUs (Intel Xeon).", "Our DFT code, r²SCAN relaxation (30 atoms, 24 k-points, 7 steps): 17 s on 16 vCPUs (Intel Xeon).", "Our DFT code, r²SCAN single point with band energies, 3 runs (30 atoms, 24 k-points): from 22 s (bands at 11 k-points) to 29 s (bands at 44 k-points) on 16 vCPUs (Intel Xeon), summing to 78 s.", "Our DFT code, r²SCAN+SOC single point with band energies (30 atoms, 16 k-points, bands at 11 k-points): 38 s on 16 vCPUs (Intel Xeon).", "Together these used 48 vCPU-minutes."]}}